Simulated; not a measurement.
{"series": "Co(CH3N(CH2)CH2CH2N(CH3)CH3)Cl2*, on the clean faces of conductors", "what_changes": "the face", "about": "These values are gathered from the members' own records, and the series may have further members that aren't given here. A pair of members is compared in the methods that have both. The methods disagree on it if two put it in opposite orders, each by more than any stated margin, and it's otherwise too close to tell if one is within that margin. Signs are counted likewise. A percentage is null where the mean size is within the margin. Agreement between methods doesn't show that they're right.", "quantities": [{"quantity": "the energy of Co(solid) + 6 CH4(g) + 2 NH3(g) + 2 HCl(g) → Co(CH3N(CH2)CH2CH2N(CH3)CH3)Cl2* + 8.5 H2(g), in eV", "methods_and_checks": ["Plane-wave PAW DFT. rev-vdW-DF2 made the structures and vibrations, from starts that learned potentials proposed, and r²SCAN+rVV10, optB88-vdW and RPBE are single points on those structures. optB88-vdW is close kin to rev-vdW-DF2, so their agreement shows little, and RPBE has no dispersion, so it binds large fragments too weakly. A star marks what is adsorbed. Each fragment is alone in its cell on a clean face, where a film that grows is crowded and rough. Energies are electronic, with no zero-point energy unless they say so. Against 9 binding energies of H, O and small molecules on Ru, Rh and Ir, derived from measurements, the mean absolute error was 0.33 eV (29% of the mean size) in rev-vdW-DF2, 0.49 (43%) in r²SCAN+rVV10, 0.33 (29%) in optB88-vdW and 0.29 (25%) in RPBE. In rev-vdW-DF2, all of them were too strong. RPBE's error is mostly that of NH₃ and two alkanes, which it binds too weakly or not at all. In rev-vdW-DF2, 7 differences between them of over 0.2 eV (0.61 on average) were 25% off, and 100% had the right sign. So rev-vdW-DF2 missed our pass mark (0.2 eV and 25%, with differences under 50% off and 85% right in sign). Trends between faces are barely tested. No measured case had a halogen, a precursor or a large ligand, or was on Mo or a compound. In all 26 whole reactions that were checked against tabulated enthalpies (of metal halides, carbonyls and RuO₄), all four methods put the way from the gaseous precursor to the film too far uphill, by a mean 1.6 to 1.9 eV a molecule (47% to 57% of the mean size). Their spread doesn't show this error, and how it's shared among the steps is unknown."], "members": [{"member": "CoAl(110)", "note": "It has a moment, but r²SCAN+rVV10 would make the whole slab a magnet. So that method ran without spin, and its energy includes rev-vdW-DF2's change with spin, of -0.51 eV. The solid metal has r²SCAN+rVV10's own change with spin, which is larger than rev-vdW-DF2's. So no energy against it is given in that method where the surface takes rev-vdW-DF2's.", "rev-vdW-DF2": 3.24, "optB88-vdW": 3.05, "RPBE": 6.87}, {"member": "CoSi(100)", "rev-vdW-DF2": 2.09, "r²SCAN+rVV10": 2.53, "optB88-vdW": 1.89, "RPBE": 6.37}, {"member": "CoSi₂(110)", "note": "In DFT 1 of its 5 starts didn't stay whole, and the lowest of those became Co(CH3N(CH2)CH2CH2N(CH3)CH3)Cl* + Cl*, so this minimum may be a high and short-lived one, whose energy is no guide to how strongly the face binds it.", "rev-vdW-DF2": 2.47, "r²SCAN+rVV10": 2.88, "optB88-vdW": 2.22, "RPBE": 6.51}, {"member": "CoSi₂(111)", "rev-vdW-DF2": 3.15, "r²SCAN+rVV10": 3.67, "optB88-vdW": 2.99, "RPBE": 6.98}], "agreement": {"margin": 0.05, "all methods but RPBE": {"on_each_member's_sign": {"agree": 4, "disagree": 0}, "on_each_pair's_order": {"agree": 6, "disagree": 0}}, "all methods": {"on_each_member's_sign": {"agree": 4, "disagree": 0}, "on_each_pair's_order": {"agree": 5, "disagree": 1}}, "optB88-vdW against rev-vdW-DF2": {"on_each_member's_sign": {"agree": 4, "disagree": 0}, "on_each_pair's_order": {"agree": 6, "disagree": 0}, "mean_difference": -0.2, "mean_absolute_difference_as_percent_of_the_mean_size": 7.3, "mean_absolute_difference_in_changes_between_members_as_percent_of_their_mean_size": 6.8}, "r²SCAN+rVV10 against rev-vdW-DF2": {"on_each_member's_sign": {"agree": 3, "disagree": 0}, "on_each_pair's_order": {"agree": 3, "disagree": 0}, "mean_difference": 0.457, "mean_absolute_difference_as_percent_of_the_mean_size": 17.8, "mean_absolute_difference_in_changes_between_members_as_percent_of_their_mean_size": 10.4}, "RPBE against rev-vdW-DF2": {"on_each_member's_sign": {"agree": 4, "disagree": 0}, "on_each_pair's_order": {"agree": 5, "disagree": 1}, "mean_difference": 3.94, "mean_absolute_difference_as_percent_of_the_mean_size": 144.1, "mean_absolute_difference_in_changes_between_members_as_percent_of_their_mean_size": 52.3}}}]}